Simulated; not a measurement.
{"step": "AlHI* → AlI* + H*", "face": "D0₂₃-ZrAl₃(110)", "about": "Part of a network of reactions for the thermal atomic layer deposition of ZrAl3 on itself. The slab was cut from the crystal at rev-vdW-DF2's lattice (a = 4.007, c = 17.296 Å), and is 8.6 Å thick, with its lowest 57% of atoms held and Al outermost. In rev-vdW-DF2 it had the lowest surface energy of 26 endings of 5 low-index faces that aren't polar, each in its smallest cell, at chemical potentials midway between those of the film's equilibria with its two neighbouring solids. In rev-vdW-DF2's tests of this slab with Cl, CO and an adatom, a finer k-mesh than the energies' moved an energy of adsorption by up to 0.03 eV (1.9%), a wider cell (where the site was the same) by 0.01 eV (0.7%), and more held layers by 0.05 eV (3.6%), where the percentages are of those energies' mean size. The film is taken to be this form of the crystal, though it may grow in another, or be amorphous.", "method": "Plane-wave PAW DFT in our DFT code. rev-vdW-DF2 made the structures and vibrations, from starts that learned potentials proposed, and r²SCAN+rVV10, optB88-vdW and RPBE are single points on those structures. optB88-vdW is close kin to rev-vdW-DF2, so their agreement shows little, and RPBE has no dispersion, so it binds large fragments too weakly. A star marks what is adsorbed. Each fragment is alone in its cell on a clean face, where a film that grows is crowded and rough. Energies are electronic, with no zero-point energy unless they say so. The slab is Al66Zr18, with its lowest 48 atoms held, in a cell of 1.47 nm² by 25 Å, with a dipole correction. Its k-mesh is 2×2 shifted for structures and 3×3 shifted for energies, which are extrapolated from a Gaussian smearing of 0.2 eV. Each energy had a search for lower electronic states. rev-vdW-DF2's also tested for a magnet, and the other methods have spin only where it found one. Wavenumbers are with the slab held still, so by the reduced mass the stretch of a bond to one of its atoms is too low, by up to about half where that atom is much the lighter. Reactants and products are each at their lowest found, and apart, from runs that aren't among those timed here. Atoms count as bonded within 1.22 times the sum of their covalent radii plus 0.1 Å, and hollows of different stacking aren't told apart.", "search": "The learned potential PET-MAD began 18 scans and 40 guesses with the bonds half made, and refined the lowest, which it also tried at 24 other places. Another learned potential climbed from 32 copies of the lowest tops. DFT tried 2 of the lowest paths, and a lower one may exist. Moves between sites and conformers are taken to be faster than the step. One calculator jumped between all these structures, which is the likely cause of any warning on its trajectory's energy.", "known_errors": ["Against 15 barriers of small molecules on Ru, Rh, Ir and NiAl, derived from measurements (three are those of functionals that match molecular beams, one of them RPBE), the mean absolute error was 0.41 eV (46% of the mean size) in rev-vdW-DF2, 0.50 (55%) in r²SCAN+rVV10, 0.35 (39%) in optB88-vdW and 0.16 (18%) in RPBE. On average rev-vdW-DF2 put the 7 from the gas 0.56 eV (77%) too low, the 5 splittings on the surface 0.29 eV (31%) too low and the 3 recombinations 0.28 eV (22%) too high. In rev-vdW-DF2, 29 differences between them of over 0.2 eV (0.87 on average) were 58% off, and 86% had the right sign. So rev-vdW-DF2 missed our pass mark (0.2 eV and 25%, with differences under 50% off and 85% right in sign). RPBE met it. Trends between faces are barely tested. No measured case had a halogen, a precursor or a large ligand, or was on Mo or a silicide.", "In all 26 whole reactions that were checked against tabulated enthalpies (of metal halides, carbonyls and RuO₄), all four methods put the way from the gaseous precursor to the film too far uphill, by a mean 1.6 to 1.9 eV a molecule (47% to 57% of the mean size). Their spread doesn't show this error, and how it's shared among the steps is unknown.", "A random 162 steps were searched again on PET-MAD alone, about three times as hard and from another seed. In rev-vdW-DF2 its top was over 0.1 eV lower (about 14% of a typical barrier) in 24, and that much higher in 11. Only 10 of the lower ones were converged saddles that lead to the products, and those were at most 0.5 eV lower.", "As a test of the program alone, VASP made r²SCAN+rVV10 single points on the same structures for 1099 steps of smaller fragments without spin. Its barriers differed from our DFT code's by a mean 0.004 eV (0.6% of their mean size), and by at most 0.03."], "outcome": "The top is a saddle that was converged on DFT's forces, with a negative curvature along its mode. DFT relaxations from its two sides gave the structures before and after it. Those could stop at 0.05 eV/Å, so either may be a shelf and no true minimum.", "top_above_the_reactants_eV": {"rev-vdW-DF2": 0.28, "r²SCAN+rVV10": 0.32, "optB88-vdW": 0.29, "RPBE": 0.26, "range": "0.06 eV, 21% of their mean size (0.04 eV without RPBE)"}, "reaction_energy_eV": {"rev-vdW-DF2": 0.08, "r²SCAN+rVV10": 0.03, "optB88-vdW": 0.11, "RPBE": 0.07, "range": "0.08 eV, of values near zero (0.08 eV without RPBE)", "signs": "too near zero to tell"}, "rates": {"about": "By transition-state theory, at kT/h over the highest in free energy of the top and the two sides, with no tunnelling, diffusion or count of equivalent paths. Where two fragments meet, a constant is per site, and is to be multiplied by both coverages. The adsorbate's atoms vibrate harmonically on a rigid slab, with imaginary modes and those under 50 cm⁻¹ raised to that, which understates the entropy of what is loosely bound.", "°C": [200, 300, 400], "forward": {"rev-vdW-DF2_zero_point_change_to_the_top_eV": -0.05, "rev-vdW-DF2_prefactor_over_the_top_at_300_°C_per_s": "1.7e+13", "log10_rate_constant_per_s": {"rev-vdW-DF2": [10.8, 11.3, 11.6], "r²SCAN+rVV10": [10.4, 10.9, 11.3], "optB88-vdW": [10.6, 11.2, 11.5], "RPBE": [11.0, 11.4, 11.8], "range": [0.6, 0.5, 0.5], "range_without_RPBE": [0.4, 0.4, 0.3]}}, "backward": {"rev-vdW-DF2_zero_point_change_to_the_top_eV": -0.03, "rev-vdW-DF2_prefactor_over_the_top_at_300_°C_per_s": "1.5e+13", "log10_rate_constant_per_s": {"rev-vdW-DF2": [11.4, 11.7, 12.0], "r²SCAN+rVV10": [10.4, 10.9, 11.3], "optB88-vdW": [11.6, 11.9, 12.1], "RPBE": [11.4, 11.8, 12.0], "range": [1.2, 1.0, 0.8], "range_without_RPBE": [1.2, 1.0, 0.8]}}}, "in_rev-vdW-DF2": {"apart": {"AlHI*": "Al to 3 Al and 1 Zr; H to 1 Al", "AlI*": "Al to 5 Al", "H*": "H to 2 Al"}, "along_the_path": {"before": {"eV_against_the_top_on_the_structures_mesh": -0.27, "parting_Al1–H2_Å": 1.82, "bonded": "Al to 3 Al and 1 Zr; H to 1 Al"}, "top": {"eV_against_the_top_on_the_structures_mesh": 0.0, "parting_Al1–H2_Å": 3.25, "bonded": "Al to 4 Al and 1 Zr; H to 1 Al"}, "after": {"eV_against_the_top_on_the_structures_mesh": -0.14, "parting_Al1–H2_Å": 3.77, "bonded": "Al to 4 Al and 1 Zr; H to 2 Al"}}, "at_the_top": {"bonds_to_the_slab_Å": {"Al1–Zr(s)": [2.65], "Al1–Al(s)": [2.88, 2.9, 2.97, 3.04], "H2–Al(s)": [1.64]}, "own_bonds_Å": {"Al1–I3": 2.5}, "bader_charge_e": -0.95, "bader_charges_e": {"Al1": 0.45, "H2": -0.71, "I3": -0.7}, "work_function_eV": {"clean": 4.21, "with_it": 4.47}, "d_band_centre_of_the_bonded_atoms_when_clean_eV": 1.24, "largest_move_of_a_slab_atom_Å": 0.17, "wavenumbers_cm-1": "265i 13 18 82 98 156 410 433 1603", "structure_Å": "Al1 0.00 0.00 1.15; H2 3.22 0.16 1.54; I3 -0.56 0.09 3.59; Zr(s) 0.25 0.01 -1.49; Al(s) 2.74 -0.54 0.13; Al(s) 0.78 -2.56 0.04; Al(s) -2.42 0.57 -0.32; Al(s) -0.34 2.65 -0.30"}}, "run_times": ["a search for a fragment's poses with the learned potential PET-MAD (87 atoms): 261 s on 16 vCPUs (Intel Xeon).", "a search for a step's saddles with the learned potential PET-MAD (87 atoms): 644 s on 16 vCPUs (AMD EPYC).", "rev-vdW-DF2 search for a saddle and its ends in our DFT code, with the learned potential PET-MAD choosing the steps (87 atoms): 479 s on 16 vCPUs (Intel Xeon).", "rev-vdW-DF2 relaxation of a slab in our DFT code (84 atoms): 34 s on 16 vCPUs (Intel Xeon).", "rev-vdW-DF2 single point on a slab in our DFT code, with a search for lower electronic states, 3 runs (84 to 87 atoms): 63 to 316 s each on 16 vCPUs (AMD EPYC, Intel Xeon).", "r²SCAN+rVV10 single point on a slab in our DFT code, with a search for lower electronic states, 2 runs (84 to 87 atoms): 99 to 148 s each on 16 vCPUs (AMD EPYC, Intel Xeon).", "optB88-vdW single point on a slab in our DFT code, with a search for lower electronic states, 2 runs (84 to 87 atoms): 56 to 100 s each on 16 vCPUs (AMD EPYC, Intel Xeon).", "RPBE single point on a slab in our DFT code, with a search for lower electronic states, 2 runs (84 to 87 atoms): 31 to 57 s each on 16 vCPUs (AMD EPYC, Intel Xeon).", "searches for saddles and their ends with a learned potential, and not DFT (87 atoms): 15 s on one shared H100.", "rev-vdW-DF2 force constants of an adsorbate by finite differences in our DFT code (87 atoms): 640 s on 16 vCPUs (Intel Xeon)."]}